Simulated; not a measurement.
{"formula": "Ti6O", "space_group": "P-31c", "property": "Bader charges", "method": {"name": "r²SCAN, with Bader's analysis of the density", "program": "our DFT code", "known_error": "In our tests on over 100 crystals, our DFT code's and VASP's mean charges of an element differed by 0.01 e in the median, and by about 0.3 e at most, in perchlorates, where our DFT code's match a calculation with all the electrons."}, "notes": ["A Bader charge is not an oxidation state: in a salt it's usually smaller, and in an alloy it also counts how the atoms share the space.", "Our own script averages the atoms' charges, and gives any maximum of the density on a bond between two like atoms of a non-metal or metalloid to those atoms.", "Electrons between the atoms, as in an electride, count as an atom's unless the density has a maximum there."], "values": {"mean_charges_e": {"Ti": 0.25, "O": -1.5}, "mean_basin_volumes_Å3": {"Ti": 16.1, "O": 9.7}}, "structure": {"cell": {"a": 5.103, "c": 9.444}, "sites": [["Ti", "12i", -0.005, 0.3317, 0.619], ["O", "2c", "1/3", "2/3", 0.25]], "relaxed_in": "r²SCAN", "starting_structure": "a measured one from the Crystallography Open Database"}, "ground_state": {"method": "r²SCAN", "program": "our DFT code", "energy_above_hull_meV_per_atom": 0, "magnetic_order": "none"}, "run_times": {"this_property": ["Our DFT code, r²SCAN single point with Bader charges (14 atoms, 600 k-points): 20 s on 16 vCPUs (AMD EPYC)."]}}